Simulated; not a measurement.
{"formula": "Sc2Mg", "space_group": "P-3m1", "property": "optical response and colour of a metal", "method": {"name": "r²SCAN", "program": "dft", "known_error": "In our tests on 21 metals, its reflectance near 633 nm missed the measured one by 4 percentage points in the median, but by 19 to 28 in copper, TiN and AuAl₂, and in an earlier test by 38 in VN."}, "notes": ["The spectrum is that of independent particles, without local fields or spin–orbit coupling. The free electrons' damping isn't calculated, but taken as 0.1 eV. The transitions between bands are smeared by 0.1 eV, and their lifetimes, which would smooth peaks and dips, are left out.", "A reflectance is a flat surface's at normal incidence, and the colour is that of its mirror reflection in daylight. They and ε are means over polarisations. The film is free-standing and has that mean ε, and the sunlight is AM1.5G. The sphere is far smaller than the wavelength, and a value for a range is a mean over photon energy. The dip is the lowest clear local minimum from 390 to 750 nm, and its place is only rough.", "These are the figures of the magnetic order that is given, and can change much with that order. The plasma energy and colour can be far off if the moments are false.", "The lowest plasmon is taken as the first energy at which ε₁ rises through zero with an ε₂ under 2, or under 5 if that zero is sharp. The strongest peak of energy loss can lie far higher. Over 8 eV ε₁ often grazes zero, so the plasmon can be many eV wide, and another zero could have counted. Its energy hasn't been tested against measurement.", "The remaining notes are on the crystal's structure and ground state.", "r²SCAN can give a metal moments that are too large, or that the real one lacks, and can choose the wrong order."], "caution": "The crystal's structure or ground state is in some doubt; see the notes after the results.", "values": {"unscreened_plasma_energy_of_free_electrons_eV": 3.31, "least_unscreened_plasma_energy_over_polarisations_eV": 2.79, "polarisation_of_plasmon_and_onset": "across c", "lowest_plasmon_eV": 12.48, "interband_onset_eV": null, "reflectance_percent": {"450 nm": 59, "550 nm": 53, "633 nm": 54, "650 nm": 55}, "permittivity_at_633_nm": {"ε1": -2.8, "ε2": 17}, "dip_in_reflectance": {"wavelength_nm": 560, "reflectance_percent": 53}, "interband_ε2": {"0.5 eV": 35, "0.75 eV": 33, "1 eV": 41, "1.25 eV": 30, "1.5 eV": 23, "2 eV": 16, "3 eV": 8.5, "5 eV": 5.9}, "plasmonic_quality_−ε1/ε2_at_633_nm": 0.17, "colour_CIELAB": {"L*": 79, "a*": 1, "b*": -5, "C*": 5}, "sunlight_absorbed_by_an_opaque_piece_percent": 40, "daylight_through_a_10_nm_film_percent": 26, "width_of_hyperbolic_range_eV": 0.0, "absorption_of_a_small_sphere_in_water_um2_per_um3": {"400 to 700 nm": 18, "700 to 1350 nm": 5.6}, "mean_interband_ε2_from_800_to_2500_nm": 33}, "structure": {"cell": {"a": 3.265, "c": 7.943}, "sites": [["Sc", "2d", "1/3", "2/3", 0.3368], ["Mg", "1a", 0, 0, 0]], "relaxed_in": "r²SCAN", "starting_structure": "a calculated one from the Alexandria database"}, "ground_state": {"method": "r²SCAN", "program": "dft", "energy_above_hull_meV_per_atom": 36, "magnetic_order": "ferromagnetic", "kind_of_order_is_decided_in_this_method": false}, "notes_on_the_results": {"notes": ["The free electrons' plasma energy is 3.31 eV (3.5 across c and 2.8 along c). The plasmon is given for light polarised across c, where the crystal conducts best. That polarisation's ε₁ first rises through zero at 0.78 eV, but with an ε₂ of 39 that is too damped to count as a plasmon. The lowest zero that is sharp, or has little loss, is the plasmon at 12.48 eV. By axis, the lowest plasmons are: none under 8 eV (a zero at 0.78 eV is too damped) across c and 4.78 eV (a zero at 0.45 eV is too damped) along c.", "Up to 8 eV, the mean ε₂ of the transitions between bands has local peaks of 41 at 1.0 eV, 7.1 at 5.2 eV and 1.7 at 7.7 eV. For light polarised across c, the ε₂ of the transitions between bands is already over 1 at 0.3 eV, the lowest energy that is looked at, so no onset is given. A clear window, in which it stays under 1 just above the plasmon, is looked for only where the plasmon lies under 5 eV.", "At 633 nm, depending on the polarisation, it reflects 54% across c and 56% along c, a contrast of 2 points.", "Between 0.5 and 5 eV, a small sphere of it in water absorbs with its most prominent peak at 4.60 eV, where its cross-section for each volume is 93 μm² per μm³ and ε is −1.3 + 3.8i for the polarisation that absorbs most. The sphere's plasmon needs ε₁ near −3.5 and a small ε₂.", "From 4.78 eV to 5.17 eV, ε₁ is negative for one polarisation and positive for another, and that is the widest of several such stretches. But to count as hyperbolic it has to be larger in size than ε₂ in both, and no such range is 0.05 eV wide. Within that stretch it comes nearest at 5.06 eV, where ε is −1.7 + 6.6i across c and 1.8 + 6.7i along c.", "The remaining notes are on the crystal's structure and ground state.", "Another structure of this formula, one from the Materials Project in space group Cmcm, lies 29 meV per atom below the crystal.", "The magnetic order is undecided, since the lowest states are too close to rank with confidence."]}, "run_times": {"this_property": ["r²SCAN single point with independent-particle optics (3 atoms, 3,600 k-points, 50 bands, k·p interpolation between the k-points, spin-polarised): 1.9 min on 4 vCPUs (Intel Xeon)."]}}